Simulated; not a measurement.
{"formula": "GaAlAs2", "space_group": "P-4m2", "property": "a dopant's or impurity's charge states, levels and formation energy", "of": {"defect": "Bi on Al's site"}, "series": ["Guests on Al's site in GaAlAs2 (P-4m2)", "Bi on Al's site in different crystals"], "results": {"r²SCAN": {"method": {"name": "r²SCAN supercell at one k-point, searched from several starting structures in PBEsol, corrected for its size, and set against HSE06's band edges, with the energies of the states that are stable or nearly so from a larger supercell of 96 atoms at four k-points", "program": "VASP 6.6.1 for the supercells and the alignment of the band edges, and our DFT code for the host's permittivities, gap in HSE06 and competing phases, with our own scripts for the search, the relaxations and the size correction", "known_error": "As it's run here, against 16 measured levels of s and p elements on a site (12 in Si or Ge), this method was 0.09 eV off on average, or 7% of the gap (34% at worst), where guessing mid-gap is 31% off. That passed our mark. It gave no value for 2 more. The tests of the method as it's run here weren't blind: the calculation, and our rules for which values count, were refined after results on those cases had been seen, though nothing was fitted to them. Formation energies were checked only for 8 interstitial 3d metals in Si, and were 0.43 eV (16%) from measured ones on average, and mostly too low.", "formation_energies": "They are VASP's, all shifted by under 0.01 eV, which is our DFT code's difference from it on single points at a charge of +1, each with its own elements. That is because VASP's PAW files here are lighter."}, "values": {"host_band_gap_in_HSE06_eV": 1.85, "stable_charges": [2, 1, 0], "transition_levels": [{"charges": "+2/+1", "above_valence_band_eV": 0.39, "below_conduction_band_eV": 1.46}, {"charges": "+1/0", "above_valence_band_eV": 0.94, "below_conduction_band_eV": 0.91}], "formation_energy_with_fermi_level_at_valence_band_top_eV": {"+2": 0.38, "+1": 0.76, "0": 1.7, "-1": 3.89, "-2": 6.09}, "formation_energy_with_fermi_level_in_mid_gap_eV": 1.69, "growth_for_these_energies": {"favours_the_defect": "most", "chemical_potentials_from_elements_at_0_K_eV": {"Bi": 0.0, "Al": -1.2}, "in_equilibrium_with": ["solid BiAs (structure by analogy)", "solid AlAs from the Materials Project"]}, "unpaired_electrons": {"+2": 0, "+1": 1, "0": 0}, "capture_of_a_carrier": {"check_of_the_relaxation_energy": {"method": "r²SCAN in VASP, on its own structures, corrected for each cell's size", "in_the_first_supercell_at_one_k_point_eV": 0.12, "in_96_atoms_with_four_k_points_eV": 0.12}, "charge_before": 0, "captures": "hole", "zero_phonon_line_eV": 0.94, "relaxation_energy_eV": 0.12, "mean_phonon_energy_meV": 28, "huang_rhys_factor": 4.2, "classical_barrier_to_nonradiative_capture_eV": 1.39, "emission_peak_if_radiative_eV": 0.82, "emission_width_at_300_K_eV": 0.19}}, "bader_charges": {"method": "Bader's partition of r²SCAN's density in our DFT code, on VASP's structures and spins, in units of e. They are usually much smaller than formal charges.", "by_the_cell's_charge": {"+2": {"guest": 0.61, "atom_that_it_replaces": 2.11, "nearest_neighbours": [{"element": "As", "count": 4, "mean_charge": -0.88, "in_the_perfect_crystal": -1.45}]}, "+1": {"guest": 0.66, "atom_that_it_replaces": 2.11, "nearest_neighbours": [{"element": "As", "count": 4, "mean_charge": -1.0, "in_the_perfect_crystal": -1.45}]}, "0": {"guest": 0.7, "atom_that_it_replaces": 2.11, "nearest_neighbours": [{"element": "As", "count": 4, "mean_charge": -1.12, "in_the_perfect_crystal": -1.45}]}}}, "second_code": {"method": "Our DFT code repeated the stable states in r²SCAN as single points on VASP's structures and spins, with its own PAW files and its own energies of the elements. It then searched each for a lower electronic state, with the spin free and the atoms held. The structures, the band edges, any change in a larger supercell and any hydrogen-like estimate are taken from the first calculation, so those aren't checked.", "levels_above_valence_band": {"(+2/+1)": {"VASP_eV": 0.39, "dft_eV": 0.4, "difference_as_percent_of_the_gap": 0.5}, "(+1/0)": {"VASP_eV": 0.94, "dft_eV": 0.95, "difference_as_percent_of_the_gap": 0.7}}, "formation_energy_from_the_elements_in_mid_gap": {"VASP_eV": 2.88, "dft_eV": 2.88, "difference_as_percent": 0.0}, "search_by_charge": {"+2": "It found no state more than 0.05 eV lower.", "+1": "It found no state more than 0.05 eV lower.", "0": "It found no state more than 0.05 eV lower."}}, "g0w0": {"method": "Our DFT code ran G₀W₀ from r²SCAN, without spin–orbit coupling, on the host's own cell, with a k-mesh of 4×4×3, and on the defect's closed shells, with the supercell's 48 sites and one k-point. A closed shell's quasiparticle gives the level with the atoms held, and our own code corrects that for the cell's size, taking its charge as a point. VASP's energy of the relaxation that follows is added where an electron leaves, and subtracted where one arrives. A level that takes several electrons at once is the mean of its steps. These levels weren't converged in the cell's size or checked against measurements, and a d or f level can depend strongly on the functional from which G₀W₀ starts.", "host's_gap_eV": 2.04, "levels": {"(+2/+1)": {"r²SCAN's_level_as_percent_of_HSE06's_gap": 21, "G₀W₀'s_level_above_its_valence_band_eV": 0.49, "as_percent_of_its_gap": 24, "steps": [{"from_charge": 2, "to_charge": 1, "G₀W₀'s_level_with_the_atoms_held_eV": 0.62, "r²SCAN's_relaxation_energy_eV": 0.15, "change_in_a_larger_supercell_eV": 0.02}]}, "(+1/0)": {"r²SCAN's_level_as_percent_of_HSE06's_gap": 51, "G₀W₀'s_level_above_its_valence_band_eV": 1.04, "as_percent_of_its_gap": 51, "steps": [{"from_charge": 0, "to_charge": 1, "G₀W₀'s_level_with_the_atoms_held_eV": 0.89, "r²SCAN's_relaxation_energy_eV": 0.12, "change_in_a_larger_supercell_eV": 0.03}]}}}}, "HSE06": {"method": {"name": "HSE06 supercell at one k-point, with the atoms relaxed from where r²SCAN left them after a search in PBEsol, and corrected for its size, with r²SCAN's changes of energy in a larger supercell of 96 atoms at four k-points", "program": "Our DFT code, after the semilocal runs in VASP 6.6.1, with our own scripts for the search, the relaxations and the size correction", "known_error": "As it's run here, against 18 measured levels of s and p elements on a site (13 in Si or Ge), this method was 0.08 eV off on average, or 9% of the gap (36% at worst), and mostly too high, where guessing mid-gap is 32% off. That passed our mark. The tests of the method as it's run here weren't blind: the calculation, and our rules for which values count, were refined after results on those cases had been seen, though nothing was fitted to them."}, "values": {"host_band_gap_eV": 1.85, "stable_charges": [2, 1, 0], "transition_levels": [{"charges": "+2/+1", "above_valence_band_eV": 0.47, "below_conduction_band_eV": 1.37}, {"charges": "+1/0", "above_valence_band_eV": 0.98, "below_conduction_band_eV": 0.87}], "capture_of_a_carrier": {"check_of_the_relaxation_energy": {"method": "r²SCAN in VASP, on its own structures, corrected for each cell's size", "in_the_first_supercell_at_one_k_point_eV": 0.12, "in_96_atoms_with_four_k_points_eV": 0.12}, "charge_before": 0, "captures": "hole", "zero_phonon_line_eV": 0.98, "relaxation_energy_eV": 0.13, "mean_phonon_energy_meV": 31, "huang_rhys_factor": 4.1, "classical_barrier_to_nonradiative_capture_eV": 1.43, "emission_peak_if_radiative_eV": 0.85, "emission_width_at_300_K_eV": 0.2}}}, "DD-RSH-CAM": {"method": {"name": "DD-RSH-CAM supercell at one k-point, with the atoms relaxed from where r²SCAN left them after a search in PBEsol, and corrected for its size, with r²SCAN's changes of energy in a larger supercell of 96 atoms at four k-points", "program": "Our DFT code, after the semilocal runs in VASP 6.6.1, with our own scripts for the search, the relaxations and the size correction", "known_error": "As it's run here, against 16 measured levels of s and p elements on a site (13 in Si or Ge), this method was 0.10 eV off on average, or 10% of the gap (42% at worst), and mostly too high, where guessing mid-gap is 31% off. That passed our mark. It gave no value for 2 more. The tests of the method as it's run here weren't blind: the calculation, and our rules for which values count, were refined after results on those cases had been seen, though nothing was fitted to them."}, "values": {"host_band_gap_eV": 2.01, "stable_charges": [2, 1, 0], "transition_levels": [{"charges": "+2/+1", "above_valence_band_eV": 0.55, "below_conduction_band_eV": 1.47}, {"charges": "+1/0", "above_valence_band_eV": 1.05, "below_conduction_band_eV": 0.97}], "capture_of_a_carrier": {"check_of_the_relaxation_energy": {"method": "r²SCAN in VASP, on its own structures, corrected for each cell's size", "in_the_first_supercell_at_one_k_point_eV": 0.12, "in_96_atoms_with_four_k_points_eV": 0.12}, "charge_before": 0, "captures": "hole", "zero_phonon_line_eV": 1.05, "relaxation_energy_eV": 0.14, "mean_phonon_energy_meV": 29, "huang_rhys_factor": 4.9, "classical_barrier_to_nonradiative_capture_eV": 1.46, "emission_peak_if_radiative_eV": 0.91, "emission_width_at_300_K_eV": 0.21}}}}, "agreement": "The functionals r²SCAN, HSE06 and DD-RSH-CAM agree that this defect can turn positive (a donor level), and that it is stable at a charge of +2, +1 and 0. A level counts here however deep it is, and needn't dope the crystal. Of the levels that can be compared, (+2/+1) differs most: r²SCAN, HSE06 and DD-RSH-CAM put it 21%, 25% and 27% of the way up their gaps, and differ by 6% of the gap. These results aren't independent: the hybrids start from r²SCAN's structures and spins, or from each other's, and try no other charge, and r²SCAN takes HSE06's band edges.", "formation_energy_from_the_elements_in_mid_gap": {"about": "The guest comes from its element at 0 K, and any atom that it replaces returns to its own, so no compound limits their chemical potentials. The Fermi level is in the middle of HSE06's gap, and each method has its own lowest charge there. The elements have r²SCAN's structures and magnetic orders in each method, but for weak moments and moves worth under 0.05 eV, and any change that r²SCAN found in a larger supercell is added in each. Unless it's noted otherwise, the r²SCAN and rev-vdW-DF2 values are VASP's, shifted by our DFT code's difference from it on single points in r²SCAN. The HSE06 value comes from the same code and supercells as its levels, with no dispersion forces. The rev-vdW-DF2 value comes from single points in VASP on r²SCAN's structures and spins, at each charge within 0.5 eV of the lowest in r²SCAN. HSE06's and rev-vdW-DF2's formation energies haven't been checked against measurements. The charge in mid-gap is +1 in r²SCAN, +1 in HSE06, 0 in rev-vdW-DF2.", "r²SCAN": {"program": "VASP, shifted towards our DFT code", "charge": 1, "energy_eV": 2.88}, "HSE06": {"program": "our DFT code", "charge": 1, "energy_eV": 2.94, "by_charge_with_fermi_level_at_valence_band_top_eV": {"+2": 1.54, "+1": 2.02, "0": 3.0}}, "rev-vdW-DF2": {"program": "VASP, shifted towards our DFT code", "charge": 0, "energy_eV": 2.76}, "agreement": {"on_the_sign": "they agree", "spread_eV": 0.18, "spread_as_percent_of_the_mean_size": 6}}, "explaining_quantities": {"about": "These are for the first supercell, and the charges that came out stable, except those whose energy is only an estimate. Each functional relaxes from the last one's structure, and stops once it's predicted to gain under 8 meV more (16 in r²SCAN, after its first step), so distances may be a few hundredths of an Å off its own minimum, or still the last one's. One k-point can split bonds that should be equal, by as much as 6% for a soft centre in a narrow gap, and so a splitting of that size doesn't show a real distortion. A guest's move off its site may be false too. Orbitals are Kohn–Sham ones at the supercell's one k-point, which misses the band edges, and count from that functional's own valence-band top with no correction for the cell's charge, so they aren't transition levels. The nearest atoms needn't all be bonded.", "host_band_edges_on_r²SCAN's_structure_with_the_mean_potentials_aligned": {"r²SCAN": {"valence_band_top_eV": 0.0, "conduction_band_bottom_eV": 1.45}, "HSE06": {"valence_band_top_eV": -0.2, "conduction_band_bottom_eV": 1.65}}, "host_static_permittivity_in_r²SCAN_principal_values": [11.8, 11.8, 11.8], "r²SCAN": {"moments_and_shares": "within VASP's atomic spheres", "nearest_atoms_of_the_replaced_atom_Å": {"As": [2.45, 2.45, 2.46, 2.45]}, "by_charge": {"+2": {"no_atom_moved_in_this_functional": true, "nearest_atoms_Å": {"As": [2.69, 2.69, 2.7, 2.7]}, "guest_off_its_site_Å": 0.03, "largest_move_of_a_host_atom_Å": 0.26, "the_cell's_moment_μB": 0, "highest_filled_orbital": {"eV": -0.26, "percent_on_the_guest": 1}, "lowest_empty_orbital": {"eV": 0.63, "percent_on_the_guest": 18}}, "+1": {"no_atom_moved_in_this_functional": true, "nearest_atoms_Å": {"As": [2.74, 2.75, 2.75, 2.75]}, "guest_off_its_site_Å": 0.02, "largest_move_of_a_host_atom_Å": 0.31, "the_cell's_moment_μB": 1, "moment_on_the_guest_μB": -0.01, "highest_filled_orbital": {"eV": 0.5, "percent_on_the_guest": 17}, "lowest_empty_orbital": {"eV": 0.91, "percent_on_the_guest": 17}}, "0": {"no_atom_moved_in_this_functional": true, "nearest_atoms_Å": {"As": [2.77, 2.79, 2.79, 2.81]}, "guest_off_its_site_Å": 0.07, "largest_move_of_a_host_atom_Å": 0.38, "the_cell's_moment_μB": 0, "highest_filled_orbital": {"eV": 0.79, "percent_on_the_guest": 16}, "lowest_empty_orbital": {"eV": 2.04, "percent_on_the_guest": 7}}}}, "HSE06": {"moments_and_shares": "Hirshfeld's and Voronoi's, in our DFT code", "nearest_atoms_of_the_replaced_atom_Å": {"As": [2.45, 2.45, 2.46, 2.45]}, "by_charge": {"+2": {"nearest_atoms_Å": {"As": [2.66, 2.66, 2.67, 2.67]}, "guest_off_its_site_Å": 0.02, "largest_move_of_a_host_atom_Å": 0.23, "the_cell's_moment_μB": 0, "highest_filled_orbital": {"eV": -0.3, "percent_on_the_guest": 1}, "lowest_empty_orbital": {"eV": 1.1, "percent_on_the_guest": 11}}, "+1": {"nearest_atoms_Å": {"As": [2.72, 2.73, 2.73, 2.73]}, "guest_off_its_site_Å": 0.01, "largest_move_of_a_host_atom_Å": 0.28, "the_cell's_moment_μB": 1, "moment_on_the_guest_μB": 0.05, "highest_filled_orbital": {"eV": 0.63, "percent_on_the_guest": 11}, "lowest_empty_orbital": {"eV": 1.3, "percent_on_the_guest": 11}}, "0": {"nearest_atoms_Å": {"As": [2.77, 2.77, 2.78, 2.78]}, "guest_off_its_site_Å": 0.06, "largest_move_of_a_host_atom_Å": 0.35, "the_cell's_moment_μB": 0, "highest_filled_orbital": {"eV": 0.87, "percent_on_the_guest": 10}, "lowest_empty_orbital": {"eV": 2.39, "percent_on_the_guest": 5}}}}, "DD-RSH-CAM": {"moments_and_shares": "Hirshfeld's and Voronoi's, in our DFT code", "nearest_atoms_of_the_replaced_atom_Å": {"As": [2.45, 2.45, 2.45, 2.45]}, "by_charge": {"+2": {"nearest_atoms_Å": {"As": [2.66, 2.66, 2.67, 2.67]}, "guest_off_its_site_Å": 0.02, "largest_move_of_a_host_atom_Å": 0.23, "the_cell's_moment_μB": 0, "highest_filled_orbital": {"eV": -0.29, "percent_on_the_guest": 1}, "lowest_empty_orbital": {"eV": 1.22, "percent_on_the_guest": 11}}, "+1": {"no_atom_moved_in_this_functional": true, "nearest_atoms_Å": {"As": [2.74, 2.74, 2.74, 2.75]}, "guest_off_its_site_Å": 0.02, "largest_move_of_a_host_atom_Å": 0.31, "the_cell's_moment_μB": 1, "moment_on_the_guest_μB": 0.06, "highest_filled_orbital": {"eV": 0.63, "percent_on_the_guest": 10}, "lowest_empty_orbital": {"eV": 1.41, "percent_on_the_guest": 10}}, "0": {"no_atom_moved_in_this_functional": true, "nearest_atoms_Å": {"As": [2.77, 2.78, 2.78, 2.81]}, "guest_off_its_site_Å": 0.07, "largest_move_of_a_host_atom_Å": 0.38, "the_cell's_moment_μB": 0, "highest_filled_orbital": {"eV": 0.87, "percent_on_the_guest": 10}, "lowest_empty_orbital": {"eV": 2.46, "percent_on_the_guest": 6}}}}}, "structure": {"host": {"relaxed_in": "r²SCAN", "relaxed_by": "our DFT code", "cell": {"a": 4.014, "c": 5.669}, "sites": [["Ga", "1a", 0, 0, 0], ["Al", "1c", 0.5, 0.5, 0.5], ["As", "2g", 0, 0.5, 0.2507]], "starting_structure": "an ordered model of a disordered alloy, made by putting other elements into a structure from the Materials Project or the Crystallography Open Database and relaxing it with the learned potential PET-OMat"}, "defect_in_r²SCAN": {"supercell_vectors_Å": [[-4.014, -8.028, -5.669], [4.014, -8.028, 5.669], [-8.028, 4.014, 5.669]], "the_16_nearest_atoms_from_the_guest_by_charge_Å": {"+2": [["As", 0.0, 2.18, 1.58], ["As", -0.01, -2.17, 1.59], ["As", -2.21, 0.0, -1.55], ["As", 2.21, 0.01, -1.55], ["Al", -0.01, -4.05, -0.02], ["Ga", 2.0, -2.08, -2.87], ["Al", 0.0, 4.07, -0.02], ["Al", 4.08, 0.01, 0.08], ["Ga", -2.01, -2.07, -2.89], ["Ga", 2.0, 2.1, -2.87], ["Al", -4.09, 0.0, 0.06], ["Ga", -2.01, 2.09, -2.88], ["Ga", 2.08, -1.98, 2.91], ["Ga", 2.09, 2.0, 2.91], ["Ga", -2.08, 2.01, 2.91], ["Ga", -2.09, -1.99, 2.92]], "+1": [["As", -0.02, -2.23, 1.59], ["As", -2.23, -0.03, -1.6], ["As", -0.01, 2.23, 1.6], ["As", 2.23, -0.02, -1.6], ["Al", -0.02, 4.04, -0.03], ["Al", 4.05, 0.0, 0.04], ["Al", 0.0, -4.06, -0.02], ["Ga", 2.01, 2.05, -2.91], ["Al", -4.08, -0.03, 0.0], ["Ga", 2.05, -2.03, 2.89], ["Ga", -2.04, 2.04, -2.9], ["Ga", 2.06, 2.02, 2.91], ["Ga", -2.08, 2.01, 2.9], ["Ga", 2.01, -2.09, -2.9], ["Ga", -2.09, -2.04, 2.9], ["Ga", -2.04, -2.08, -2.91]], "0": [["As", -2.25, -0.01, -1.63], ["As", -0.06, 2.29, 1.59], ["As", -0.08, -2.28, 1.6], ["As", 2.25, 0.01, -1.69], ["Al", 4.0, 0.02, -0.01], ["Ga", 1.99, -2.04, 2.86], ["Al", -0.03, -4.04, -0.02], ["Al", -0.06, 4.04, -0.04], ["Ga", 2.0, 2.08, 2.88], ["Al", -4.09, -0.02, -0.06], ["Ga", 1.99, -2.06, -2.95], ["Ga", -2.11, 2.05, 2.86], ["Ga", 1.99, 2.06, -2.96], ["Ga", -2.12, -2.04, 2.89], ["Ga", -2.09, 2.04, -2.92], ["Ga", -2.09, -2.05, -2.93]]}}}, "notes": {"on all the methods": ["Charges from +2 to −2 were calculated, in a supercell of 48 atoms whose images lie 10.6 Å apart. There, at one mean-value k-point, away from Γ, VASP relaxed 50 defect structures with PBEsol, and then, with r²SCAN, the best at each charge that the defect held. A relaxation stops, often at its first step in the second functional, once it is predicted to gain under 4 meV more in the first or 8 meV in the second (16 after its first step), and that gain is counted. One that runs out of steps may have up to 50 meV left. The size correction (after Kumagai and Oba) uses a static permittivity of 11.8. Of the structures in PBEsol, 24 began from random distortions, at charges of +2, +1, 0 and −1. Where PBEsol left other forms near the best there, the lowest few were relaxed in r²SCAN too. Last, five in PBEsol began from the best structure of a nearby charge. That stage found no clearly lower state that is counted.", "Spin–orbit coupling is left out, and could move a level in the 6p shell of Bi by half an eV or more, though hardly one in its 6s shell.", "Only the nearest neighbours are listed, so longer bonds may be left out.", "Every value leaves out spin–orbit coupling, which in r²SCAN narrows the host's gap by 0.10 eV (7%).", "The host was relaxed with its symmetry kept. On a coarser k-mesh that both codes took, VASP's gap with the supercell's PAW files differs from our DFT code's in HSE06 by −0.003 eV (−0.2%), and in DD-RSH-CAM by −0.003 eV (−0.2%).", "DD-RSH-CAM's share of exact exchange comes from the electronic permittivity in r²SCAN, and wasn't made self-consistent. Fitted to the screening in the random-phase approximation on r²SCAN's bands, its inverse range is 1.20 Å⁻¹.", "The search can still miss a lower structure. In 91 settled defects of a random sample, twelve further random starting structures at each charge that they held lowered the least energy at some Fermi level by over 0.1 eV in 11, in r²SCAN's first supercell. The median of those falls was 0.4 eV (17% of the gap), and the largest 1.9 eV. Counting unstable charges too, 27 of 424 states fell by over 0.1 eV. This record's values include no such further random structures.", "To scale any error here, 0.1 eV is 5.4% of this crystal's gap in HSE06. The tests and other runs of ours that the methods' notes cite mostly used earlier builds of the programs."], "on r²SCAN": ["Aligned by the mean electrostatic potential, HSE06's valence-band top lies 0.20 eV below r²SCAN's, and its conduction-band bottom 0.19 eV above r²SCAN's, whose gap is 1.45 eV with the supercell's settings. Unless it is said below, a deep level stays put while those edges move, so its depth changes by that edge's shift.", "With r²SCAN, VASP also relaxed the states that are stable or nearly so in a larger supercell, of 96 atoms whose images lie 13.9 Å apart, and corrected them likewise. That changed their energies by −0.06 eV at +2, −0.04 eV at +1 and −0.01 eV at 0. In that cell they and the perfect crystal were last relaxed with four k-points in place of one, which by itself changed their energies by up to 0.04 eV. The results include those changes, while the structures and the relaxation that follows a capture are the first cell's. Any other charge takes the change of the nearest one that was repeated. Counting from the valence-band top, the first cell alone gave (+2/+1) at 0.37 eV; (+1/0) at 0.91 eV.", "No negative state was found to be stable in the gap (though the crossing (0/−1) lies only 0.34 eV inside the conduction band).", "At a charge of +2, it has 4 As at 2.70 Å, where Al had 4 As at 2.45 Å. At a charge of +1, with one unpaired electron and 81% of the atoms' spin on four As, it has 4 As at 2.75 Å, where Al had 4 As at 2.45 Å. At a charge of 0, it has 4 As at 2.77 to 2.81 Å, where Al had 4 As at 2.45 Å.", "At a charge of −2 it or the atoms near it can rearrange, but the best such structure that was found misses being stable by 0.70 eV where it comes nearest: it has 4 As at 2.79 to 3.27 Å and 1 Al at 2.89 Å, where Al had 4 As at 2.45 Å, and lies 0.9 Å off the site, and one As atom has moved 1.1 Å away from the defect's site.", "These energies put the crystal 4 meV per atom above its competing phases of other formulas, which is within the functional's error, so it is taken as level with them, which narrows the chemical potentials' range or fixes them.", "At a charge of 0 the defect can capture a hole from the valence-band top, which frees 0.94 eV. The atoms then move, by 1.8 amu^½ Å in mass-weighted distance, and give 0.12 eV to phonons, so the emission peaks at 0.82 eV. Of that relaxation, 0.03 eV is the correction for the cell's size, mostly for the ions' polarisation beyond it. The motion and its forces are only those within the cell. By the forces that set off that motion, the phonons' mean energy is 28 meV, and so the Huang–Rhys factor is 4.2. That makes the band 0.14 eV wide at half its height in the cold, and 0.19 eV at 300 K. The two states' parabolas cross 1.4 eV up, which is the classical barrier to capture without light. Any error in HSE06's gap passes into these energies. Stiff modes rule the phonons' mean energy, so the Huang–Rhys factor is a lower bound. In our tests of an earlier version of this method in GaN, emission peaks were 0.15 to 0.9 eV too low, or 4 to 26% of its gap.", "The chemical potentials rest on energies at 0 K in r²SCAN, by our DFT code, of the elements, the host and any competing phases, each relaxed within its symmetry and searched for lower magnetic states in small cells. Those phases were picked from lists of known and predicted crystals by earlier calculations and learned potentials' estimates, so one may have been missed. Unmeasured cells that seem to be only the host with a little of the guest weren't counted.", "The formation energy depends only on the difference between the two chemical potentials, and other pairs may give the same.", "The potentials depend on a compound of which our lists have no measured structure. If it isn't really so stable, the defect would usually cost less."], "on HSE06": ["Our DFT code then relaxed the perfect cell and five of the defect's structures in HSE06, on the same lattice. The perfect cell's atoms hardly moved. The valence-band top and the gap of 1.85 eV are HSE06's by our DFT code for the crystal's own cell, whose atoms were relaxed likewise, but on a k-mesh and with its symmetry kept. That hardly changed the gap.", "At each structure's end our DFT code searched for a lower electronic state, with the net spin free. The atoms were held in that search, so it can miss a state that is lower only once they have moved. For the states that count it found none more than 0.03 eV lower.", "With r²SCAN, VASP also relaxed the states that are stable or nearly so in a larger supercell, of 96 atoms whose images lie 13.9 Å apart, and corrected them likewise. That changed their energies by −0.06 eV at +2, −0.04 eV at +1 and −0.01 eV at 0. In that cell they and the perfect crystal were last relaxed with four k-points in place of one, which by itself changed their energies by up to 0.04 eV. HSE06 wasn't run in that cell, and its energies at those charges are given the same changes. Any other charge takes the change of the nearest one that was repeated.", "As the Fermi level rises through the gap, the defect's charge goes from +2 to +1, then 0. (+2/+1) lies 0.47 eV above the valence-band top and 1.37 eV below the conduction-band bottom. (+1/0) lies 0.98 eV above the valence-band top and 0.87 eV below the conduction-band bottom. No negative state was found to be stable in the gap (though the crossing (0/−1) lies only 0.34 eV inside the conduction band).", "Counting from the valence-band top, the study from r²SCAN's energies, in the same gap, has (+2/+1) at 0.39 eV; (+1/0) at 0.94 eV.", "At a charge of +2, it has 4 As at 2.66 Å, where Al had 4 As at 2.45 Å. At a charge of +1, with one unpaired electron and 64% of the atoms' spin on four As, it has 4 As at 2.73 Å, where Al had 4 As at 2.45 Å. At a charge of 0, it has 4 As at 2.77 Å, where Al had 4 As at 2.45 Å.", "At a charge of −2 it can rearrange, but the best such structure that was found misses being stable by 0.64 eV where it comes nearest: it has 4 As at 2.76 to 3.22 Å and 1 Al at 2.88 Å, where Al had 4 As at 2.45 Å, and lies 0.9 Å off the site, and one As atom has moved 1.1 Å away from the defect's site.", "The defect's own relaxation in HSE06 gained 0.01 eV at +2, 0.00 eV at +1, 0.00 eV at 0, 0.01 eV at −1 and 0.01 eV at −2.", "At a charge of 0 the defect can capture a hole from the valence-band top, which frees 0.98 eV. The atoms then move, by 1.6 amu^½ Å in mass-weighted distance, and give 0.13 eV to phonons, so the emission peaks at 0.85 eV. Of that relaxation, 0.04 eV is the correction for the cell's size, mostly for the ions' polarisation beyond it. The motion and its forces are only those within the cell. By the forces that set off that motion, the phonons' mean energy is 31 meV, and so the Huang–Rhys factor is 4.1. That makes the band 0.15 eV wide at half its height in the cold, and 0.20 eV at 300 K. The two states' parabolas cross 1.4 eV up, which is the classical barrier to capture without light. Any error in HSE06's gap passes into these energies. Stiff modes rule the phonons' mean energy, so the Huang–Rhys factor is a lower bound. This hybrid's light, as it's calculated here, wasn't checked against measurement."], "on DD-RSH-CAM": ["Our DFT code then relaxed the perfect cell and five of the defect's structures in DD-RSH-CAM, on the same lattice. The perfect cell's atoms moved by up to 0.01 Å, which gained 0.01 eV, and the defect's structures were given the same moves beforehand. The valence-band top and the gap of 2.01 eV are DD-RSH-CAM's by our DFT code for the crystal's own cell, whose atoms were relaxed likewise, but on a k-mesh and with its symmetry kept. That narrowed the gap by 0.01 eV. DD-RSH-CAM's share of exact exchange falls from 100% at short range to 10% at long range, which is the inverse of the crystal's electronic permittivity, and is half way between at 0.4 Å.", "At each structure's end our DFT code searched for a lower electronic state, with the net spin free. The atoms were held in that search, so it can miss a state that is lower only once they have moved. For the states that count it found none more than 0.03 eV lower.", "With r²SCAN, VASP also relaxed the states that are stable or nearly so in a larger supercell, of 96 atoms whose images lie 13.9 Å apart, and corrected them likewise. That changed their energies by −0.06 eV at +2, −0.04 eV at +1 and −0.01 eV at 0. In that cell they and the perfect crystal were last relaxed with four k-points in place of one, which by itself changed their energies by up to 0.04 eV. DD-RSH-CAM wasn't run in that cell, and its energies at those charges are given the same changes. Any other charge takes the change of the nearest one that was repeated.", "As the Fermi level rises through the gap, the defect's charge goes from +2 to +1, then 0. (+2/+1) lies 0.55 eV above the valence-band top and 1.47 eV below the conduction-band bottom. (+1/0) lies 1.05 eV above the valence-band top and 0.97 eV below the conduction-band bottom. No negative state was found to be stable in the gap (though the crossing (0/−1) lies only 0.19 eV inside the conduction band).", "Counting from the valence-band top, the study from r²SCAN's energies, in HSE06's gap of 1.8 eV, has (+2/+1) at 0.39 eV; (+1/0) at 0.94 eV. That puts (+2/+1) 1.46 eV and (+1/0) 0.91 eV below HSE06's conduction-band bottom.", "At a charge of +2, it has 4 As at 2.67 Å, where Al had 4 As at 2.45 Å. At a charge of +1, with one unpaired electron and 63% of the atoms' spin on four As, it has 4 As at 2.74 Å, where Al had 4 As at 2.45 Å. At a charge of 0, it has 4 As at 2.77 to 2.81 Å, where Al had 4 As at 2.45 Å.", "At a charge of −2 it can rearrange, but the best such structure that was found misses being stable by 0.36 eV where it comes nearest: it has 4 As at 2.77 to 3.22 Å and 1 Al at 2.89 Å, where Al had 4 As at 2.45 Å, and lies 0.9 Å off the site, and one As atom has moved 1.1 Å away from the defect's site.", "The defect's own relaxation in DD-RSH-CAM gained 0.01 eV at +2, 0.00 eV at +1, 0.00 eV at 0, 0.02 eV at −1 and 0.02 eV at −2.", "At a charge of 0 the defect can capture a hole from the valence-band top, which frees 1.05 eV. The atoms then move, by 1.8 amu^½ Å in mass-weighted distance, and give 0.14 eV to phonons, so the emission peaks at 0.91 eV. Of that relaxation, 0.03 eV is the correction for the cell's size, mostly for the ions' polarisation beyond it. The motion and its forces are only those within the cell. By the forces that set off that motion, the phonons' mean energy is 29 meV, and so the Huang–Rhys factor is 4.9. That makes the band 0.15 eV wide at half its height in the cold, and 0.21 eV at 300 K. The two states' parabolas cross 1.5 eV up, which is the classical barrier to capture without light. Any error in DD-RSH-CAM's gap passes into these energies. Stiff modes rule the phonons' mean energy, so the Huang–Rhys factor is a lower bound. This hybrid's light, as it's calculated here, wasn't checked against measurement."]}, "run_times": ["HSE06 single point, with a search for lower states, in our DFT code, 2 runs (48 atoms): 100 to 149 s each on 8 vCPUs (AMD EPYC).", "HSE06 relaxation, with a search for lower states, in our DFT code, 6 runs (48 atoms): 65 to 504 s each on 8 vCPUs (AMD EPYC, Intel Xeon).", "HSE06 band edges of the host in our DFT code (4 atoms): 5 s on 16 vCPUs (AMD EPYC).", "HSE06 relaxation of the host's own cell in our DFT code (4 atoms): 9 s on 8 vCPUs (AMD EPYC).", "HSE06 band edges of the host in our DFT code (4 atoms): 15 s on 8 vCPUs (Intel Xeon).", "DD-RSH-CAM single point, with a search for lower states, in our DFT code, 2 runs (48 atoms): 172 to 183 s each on 8 vCPUs (AMD EPYC).", "DD-RSH-CAM relaxation, with a search for lower states, in our DFT code, 6 runs (48 atoms): 120 to 991 s each on 8 vCPUs (AMD EPYC, Intel Xeon).", "DD-RSH-CAM band edges of the host in our DFT code (4 atoms): 6 s on 16 vCPUs (AMD EPYC).", "DD-RSH-CAM relaxation of the host's own cell in our DFT code (4 atoms): 11 s on 8 vCPUs (AMD EPYC).", "DD-RSH-CAM band edges of the host in our DFT code (4 atoms): 22 s on 8 vCPUs (Intel Xeon).", "HSE06 single point of a reference in our DFT code, 2 runs (1 to 2 atoms): 11 to 16 s each on 8 vCPUs (AMD EPYC).", "r²SCAN single point, with a search for lower states, in our DFT code, 4 runs (48 atoms): 27 to 78 s each on 8 vCPUs (AMD EPYC, Intel Xeon).", "r²SCAN single point of a reference in our DFT code, 2 runs (1 to 2 atoms): 2 to 3 s each on 8 vCPUs (AMD EPYC).", "G₀W₀ of the host in our DFT code (4 atoms): 7 s on 16 vCPUs (AMD EPYC).", "G₀W₀ of a doped supercell in our DFT code, 2 runs (48 atoms): 75 to 76 s each on 16 vCPUs (Intel Xeon)."]}